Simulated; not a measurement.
{"title": "Selective deposition: binding and first reactions of HBpin [pinacolborane] on methylated amorphous SiO₂ (a model of SiOCH), with 2.8 Si–CH₃ and 1.4 OH per nm²", "notation": "A star marks what is bound to the surface. pin is pinacolato.", "series": [{"series": "Selective deposition: HBpin [pinacolborane] on each surface", "what_changes": "the surface"}, {"series": "Selective deposition: each inhibitor on methylated amorphous SiO₂ (a model of SiOCH), with 2.8 Si–CH₃ and 1.4 OH per nm²", "what_changes": "the inhibitor"}], "method": {"slab": "The slab was cut from a glass that the learned potential PET-MAD-S 1.6 quenched from the melt, and that r²SCAN+rVV10 relaxed to zero stress. Its lower part is held, and the cut bonds there are capped with H or OH. That potential chose which silanols to condense, and CH₃ then took the place of four of the six OH that were left. One OH lies in the open, and the other is sheltered, on a Si that also bears a CH₃. r²SCAN+rVV10 relaxed that, and found none of a learned potential's annealed forms lower. For this record DFT relaxed all but the 34 held atoms of the slab's 109 (Si₂₉C₄H₂₀O₅₆), in a periodic cell of 12.05 by 12.04 Å at 91° (1.45 nm²) that is 32.5 Å high.", "dft": "Plane-wave PAW DFT, with a cutoff of 540 eV (around which the plane waves fade out), the Γ point alone, Gaussian smearing of 0.01 eV and a dipole correction. Each gas is one molecule in a box, at the same cutoff. Structures were converged on r²SCAN+rVV10's own forces, to 0.03 eV/Å unless a doubt says otherwise, by our optimiser, in which a learned potential only chooses the next point. Each energy is then a single point with a search for lower electronic states, magnetic ones included. The values in HSE06-D3(BJ), optB88-vdW, rev-vdW-DF2 and ωB97M-V are such single points on r²SCAN+rVV10's structures, and not those methods' own minima or saddles.", "search_for_poses": "Poses of the whole molecule were proposed by the learned potential PET-MAD-S 1.6.0 and another learned potential, from 240 starts and by brief heating. DFT relaxed 6 of the lowest. The bound state is the lowest that stayed whole, of those and of the reactions' own starts, and a lower one may exist.", "search_for_reactions": "The sorts of reaction were chosen by rule, from the molecule's groups and the face's sites. Each was searched with the potential PET-MAD (PET-MAD-S 1.6, learned from r²SCAN without spin), with D3(BJ) added, from many docked starts at a few sites of each kind and from the lowest poses, by climbing from half-made bonds and by driving them. A second search with a learned potential proposed further paths. DFT followed the likeliest paths of the likeliest sorts, going by their tops and by how firmly their products are held. A product is its own path's, and a lower one may lie at another site. A saddle has a negative curvature in DFT, and was followed down on both sides. No barrier was searched for between the gas, the bound state and a path's own start. A lower path, or another reaction altogether, may exist.", "warnings": "The optimiser's points go through the program's interface for dynamics, which can warn of a trajectory's energy whenever the search jumps to an unrelated structure. A real change of electronic state at a given structure shows against its single point, and is then listed as a doubt.", "states": "All of these are r²SCAN+rVV10's, unless a key names another method. An atom's number is its place in the cell, and a bonded neighbour is any atom within about 1.3 times the sum of the covalent radii, which at a saddle can be a mere contact. Energies count from the surface before the step, with any arriving gas far away. An imaginary wavenumber is from DFT's curvature along a direction that the optimiser's model gave, so its size is a lower limit. A slab's gap and edges are those of the whole thin slab at its k-points, surface states and underside included, so they aren't the material's own. Where a molecule has no bound empty level, its LUMO is a state of its box. The dipole is the whole cell's, and is positive where its positive end is on top. Lists of vibrations hold the other atoms still, and so can give a smaller imaginary one. Positions are those of the molecule and the atoms that hold it, with the vacuum along +z."}, "known_errors": ["This method's transition states missed our check against measurements: r²SCAN+rVV10 put 18 of 19, mostly of small molecules on silicon and metals, lower against the gas than experiments do, and was off by 0.38 eV on average (76% of their mean size, or 3.7 decades in a rate at 250 °C), and rev-vdW-DF2 by 0.30 eV (59%). A second check judged r²SCAN+rVV10's mean errors by pass marks that we fixed beforehand. Its measurements are mostly of small molecules, and its desorptions mostly of weakly bound ones, near 200 K. The 55 free-energy barriers to desorption from metals were 22% off, mostly too high, which passes, but is no better than guessing one value for all (rev-vdW-DF2 was 30% off, mostly too low, and misses). Without Au and Ag r²SCAN+rVV10's error is 32%, which would miss. The 31 on bare oxides and graphite were 18% off, which passes (rev-vdW-DF2 was 29% off, and misses). The 20 prefactors of desorption were 1.5 decades off, mostly too high, which only just passes, but is no better than guessing one value for all. The 16 free-energy barriers to a first reaction on metals were 26% off, mostly too low, which misses (rev-vdW-DF2 was 26% off, mostly too low, and misses). The 14 free-energy barriers to a layer's decomposition on metals were 51% off, mostly too high, which misses, and is no better than guessing one value for all (rev-vdW-DF2 was 50% off, and misses). The worst was four times too high, in a perfect layer that left its fragments no free site, and 3 more layers gave no value. The 10 chances that a precursor reacts at a collision were 4.2 decades off, too high in 8, which misses, and is no better than guessing one value for all (rev-vdW-DF2 was 4.0 decades off, too high in 8, and misses). About half of those references are our estimates from the dose that saturates a face, whereas the calculation is for its best site. The 12 chances that H₂ or CH₄ reacts at a collision with a metal were 1.6 decades off, too high in 12, which passes (rev-vdW-DF2 was 1.0 decades off, too high in 10, and passes). The 43 full layers' densities were 27% off, which misses. On metals the outcome was right for 42 of 43 molecules that react on heating, and 18 of 27 that leave whole, which misses. Another 5 of its slowest cases hadn't ended. No rate was checked for a precursor of Mo, Ru or Hf, on a native oxide, or for any precursor on a layer.", "In r²SCAN+rVV10, 39 bound states moved by 0.02 eV on average (1% of the binding), and by 0.2 eV at most. The tops of 34 fastest reactions moved by 0.11 eV (11% of the barrier): four were lower by 0.1 to 0.5 eV, and three were higher, the worst by 0.8 and 1.2 eV. Once a slower reaction's top fell by 0.5 eV, which made it the fastest. Both searches share their potentials and their rules for sites, so they can miss the same path.", "Outside the rates, energies are electronic ones, extrapolated to no smearing, with no zero-point, thermal or entropy terms and no spin–orbit coupling. They hold for this slab and coverage, and the slab's size wasn't varied for this case.", "The face is one ideal slab, without steps, defects or impurities other than any that its description names, and it carries one such molecule in each cell.", "These are calculated steps on ideal slabs, and no forecast of whether or where a film grows, even where the methods agree. A rule that we built on such steps called 22 of 50 published cases of selective deposition rightly (44%), where always saying “no selectivity” gets 25.", "The SiOCH slab may not be in its lowest form. "], "doubts": ["This is one patch of 1.5 nm² of one glass, whose sites differ from each other and from other patches'. It has strained small rings, and hollows about 5 Å deep. Its methyls are all on top, where a real low-k film also has them inside, and often pores."], "binding": {"value": {"quantity": "adsorption energy, which is negative where it binds. With its sign turned it's the barrier to desorption, if none lies in the way of adsorption", "eV": {"r²SCAN+rVV10": -0.77, "HSE06-D3(BJ)": -0.82, "optB88-vdW": -0.96, "rev-vdW-DF2": -0.71, "ωB97M-V": -0.83}, "agreement": "The slab's 5 methods with dispersion agree on the sign, and span 0.25 eV, or 32% of r²SCAN+rVV10's value."}, "relaxed_poses_above_the_lowest_in_r²SCAN+rVV10_eV": "0.00, 0.01, 0.03, 0.05, 0.14, 0.24. These are the relaxations' own energies, before any search for a lower magnetic state.", "held_by": "1 hydrogen bond between its O and the face's H", "shortest_distances_Å": {"its O to the face's H": 1.82}, "states": {"the surface alone": {"bonded_neighbours_Å": {"O106": "H107 0.96, Si71 1.62", "H107": "O106 0.96"}, "bader_charges_e": {"O106": -1.43, "H107": 0.61}, "gap_eV": {"r²SCAN+rVV10": 6.29, "HSE06-D3(BJ)": 7.33}, "band_edges_from_the_vacuum_eV": {"r²SCAN+rVV10": {"highest_filled": -7.73, "lowest_empty": -1.43}, "HSE06-D3(BJ)": {"highest_filled": -8.57, "lowest_empty": -1.24}}, "dipole_e_Å": -0.13}, "the free molecule": {"bonded_neighbours_Å": {"O112": "B110 1.36, C113 1.46"}, "bader_charges_e": {"O112": -1.34}, "homo_lumo_gap_eV": {"r²SCAN+rVV10": 6.58, "HSE06-D3(BJ)": 7.04}}, "the bound molecule": {"bonded_neighbours_Å": {"O106": "H107 0.97, Si71 1.60", "H107": "O106 0.97", "O112": "B110 1.37, C113 1.48"}, "bader_charges_e": {"O106": -1.5, "H107": 0.66, "O112": -1.34, "sum over the atoms from the gas": 0.02}, "gap_eV": {"r²SCAN+rVV10": 5.6, "HSE06-D3(BJ)": 6.59}, "dipole_e_Å": -0.22}}, "vibrations": {"method": "r²SCAN+rVV10, harmonic, with imaginary wavenumbers written as negative", "moving_atoms": "C6H14BO2", "zero_point_energy_less_the_reactants_eV": 0.04, "wavenumbers_per_cm": [3453, 3133, 3128, 3126, 3116, 3115, 3113, 3112, 3107, 3038, 3034, 3034, 3030, 2681, 1515, 1504, 1496, 1490, 1479, 1475, 1471, 1461, 1412, 1401, 1391, 1383, 1372, 1290, 1266, 1228, 1202, 1184, 1152, 1124, 1045, 1026, 1012, 966, 951, 935, 930, 891, 848, 824, 776, 746, 672, 649, 580, 521, 508, 453, 392, 370, 359, 338, 328, 304, 298, 295, 277, 274, 112, 88, 72, 63, 43, 36, 24]}, "positions_Å": "Si71 10.34 0.66 14.50; O106 11.24 0.65 15.82; H107 11.61 1.41 16.31; B110 13.06 2.83 18.51; H111 12.14 3.20 19.16; O112 12.90 2.25 17.28; C113 14.22 1.72 16.88; C114 14.22 0.24 17.20; C115 14.38 1.95 15.39; C116 15.20 2.56 17.77; C117 15.66 3.85 17.12; C118 16.38 1.77 18.29; O119 14.35 2.94 18.91; H120 15.16 -0.23 16.90; H121 13.41 -0.24 16.66; H122 14.07 0.07 18.27; H123 13.63 1.35 14.87; H124 14.24 2.99 15.11; H125 15.37 1.62 15.06; H126 16.29 3.65 16.26; H127 14.81 4.45 16.79; H128 16.22 4.44 17.85; H129 16.07 0.94 18.92; H130 16.96 1.38 17.45; H131 17.03 2.43 18.88"}, "reactions": [{"sort": "exchange of its H with the face's O–H", "equation": "O–H* + HBpin → O–B(pin)* + H₂", "reacting_bonds": {"where_the_path's_search_began": "at an OH bonded to one Si, with that group's own hydrogen", "bonds_to_form": ["H107–H111", "B110–O106"], "bonds_to_break": ["O106–H107", "B110–H111"]}, "outcome": "One saddle was found on the path.", "values": [{"quantity": "barrier, from the bound molecule to the highest saddle", "eV": {"r²SCAN+rVV10": 1.68, "HSE06-D3(BJ)": 1.74, "optB88-vdW": 1.8, "rev-vdW-DF2": 1.68, "ωB97M-V": 1.87}, "agreement": "The slab's 5 methods with dispersion span 0.19 eV, or 11% of r²SCAN+rVV10's value."}, {"quantity": "energy of the highest saddle, from the reactants apart", "eV": {"r²SCAN+rVV10": 0.92, "HSE06-D3(BJ)": 0.93, "optB88-vdW": 0.84, "rev-vdW-DF2": 0.97, "ωB97M-V": 1.04}, "agreement": "The slab's 5 methods with dispersion agree on the sign, and span 0.20 eV, or 22% of r²SCAN+rVV10's value."}, {"quantity": "reaction energy with all the products on the surface, from the reactants apart", "eV": {"r²SCAN+rVV10": -1.33, "HSE06-D3(BJ)": -1.33, "optB88-vdW": -1.47, "rev-vdW-DF2": -1.26, "ωB97M-V": -1.34}, "agreement": "The slab's 5 methods with dispersion agree on the sign, and span 0.21 eV, or 16% of r²SCAN+rVV10's value."}, {"quantity": "reaction energy with the by-product in the gas, from the reactants apart", "eV": {"r²SCAN+rVV10": -1.25, "HSE06-D3(BJ)": -1.22, "optB88-vdW": -1.34, "rev-vdW-DF2": -1.17, "ωB97M-V": -1.25}, "agreement": "The slab's 5 methods with dispersion agree on the sign, and span 0.17 eV, or 14% of r²SCAN+rVV10's value."}, {"quantity": "desorption energy of the by-product, which includes the surface's relaxation afterwards, with no barrier searched for", "eV": {"r²SCAN+rVV10": 0.08, "HSE06-D3(BJ)": 0.1, "optB88-vdW": 0.13, "rev-vdW-DF2": 0.09, "ωB97M-V": 0.09}, "agreement": "The slab's 5 methods with dispersion agree on the sign, and span 0.05 eV, about a value near zero."}], "states": [{"state": "the path's start", "is": "a minimum", "energy_eV": -0.6, "lengths_Å": {"H107–H111": 2.98, "B110–O106": 3.3, "O106–H107": 0.97, "B110–H111": 1.19}, "bonded_neighbours_Å": {"O106": "H107 0.97, Si71 1.61", "H107": "O106 0.97", "B110": "H111 1.19, O119 1.36, O112 1.38", "H111": "B110 1.19"}, "bader_charges_e": {"O106": -1.49, "H107": 0.64, "B110": 2.23, "H111": -0.63, "sum over the atoms from the gas": 0.03}, "gap_eV": {"r²SCAN+rVV10": 5.83, "HSE06-D3(BJ)": 6.78}, "dipole_e_Å": 0.17}, {"state": "the saddle", "is": "a saddle", "energy_eV": 0.92, "lengths_Å": {"H107–H111": 1.07, "B110–O106": 1.62, "O106–H107": 1.19, "B110–H111": 1.36}, "angles_deg": {"O106–H107–H111": 135, "B110–H111–H107": 74, "H107–O106–B110": 62, "H111–B110–O106": 89}, "imaginary_wavenumber_per_cm": 1322, "bonded_neighbours_Å": {"O106": "H107 1.19, B110 1.62, Si71 1.64", "H107": "O106 1.19, B110 1.49", "B110": "H111 1.36, H107 1.49, O119 1.39, O112 1.39, O106 1.62", "H111": "B110 1.36"}, "bader_charges_e": {"O106": -1.53, "H107": 0.49, "B110": 2.34, "H111": -0.53}, "gap_eV": {"r²SCAN+rVV10": 4.99, "HSE06-D3(BJ)": 6.0}, "dipole_e_Å": -0.08}, {"state": "the path's end", "is": "a minimum", "energy_eV": -1.33, "lengths_Å": {"H107–H111": 0.74, "B110–O106": 1.36, "O106–H107": 2.97, "B110–H111": 3.6}, "bonded_neighbours_Å": {"O106": "B110 1.36, Si71 1.62", "H107": "H111 0.74", "B110": "O106 1.36, O119 1.37, O112 1.37", "H111": "H107 0.74"}, "bader_charges_e": {"O106": -1.66, "H107": 0.0, "B110": 2.42, "H111": 0.01}, "gap_eV": {"r²SCAN+rVV10": 5.52, "HSE06-D3(BJ)": 6.51}, "dipole_e_Å": 0.2}, {"state": "the surface after the step", "is": "a minimum", "lengths_Å": {"B110–O106": 1.36}, "bonded_neighbours_Å": {"O106": "B110 1.36, Si71 1.62", "B110": "O106 1.36, O119 1.37, O112 1.37"}, "bader_charges_e": {"O106": -1.66, "B110": 2.42}, "gap_eV": {"r²SCAN+rVV10": 5.51, "HSE06-D3(BJ)": 6.48}, "band_edges_from_the_vacuum_eV": {"r²SCAN+rVV10": {"highest_filled": -6.49, "lowest_empty": -0.99}, "HSE06-D3(BJ)": {"highest_filled": -7.28, "lowest_empty": -0.8}}, "dipole_e_Å": 0.21}, {"state": "the leaving gas", "is": "a molecule of H₂", "lengths_Å": {"H107–H111": 0.74}, "bonded_neighbours_Å": {"H107": "H111 0.74", "H111": "H107 0.74"}, "bader_charges_e": {"H107": 0.0, "H111": 0.0}, "homo_lumo_gap_eV": {"r²SCAN+rVV10": 10.91, "HSE06-D3(BJ)": 11.49}}], "vibrations_at_its_top": {"method": "r²SCAN+rVV10, harmonic, with imaginary wavenumbers written as negative", "moving_atoms": "C6H14BO3", "zero_point_energy_less_the_reactants_eV": -0.1, "wavenumbers_per_cm": [3140, 3130, 3120, 3115, 3108, 3105, 3103, 3099, 3036, 3031, 3027, 3022, 2063, 1900, 1511, 1499, 1495, 1490, 1477, 1474, 1469, 1461, 1403, 1393, 1381, 1379, 1307, 1294, 1272, 1254, 1235, 1179, 1167, 1156, 1102, 1092, 1013, 1000, 963, 958, 930, 926, 860, 854, 833, 727, 690, 674, 667, 578, 520, 496, 436, 425, 372, 357, 349, 319, 310, 301, 278, 259, 229, 217, 163, 117, 94, 62, 43, 38, 21, -1318]}, "positions_Å": {"the saddle": "Si71 10.31 0.72 14.47; O106 11.27 0.96 15.78; H107 12.44 0.80 15.91; B110 11.77 -0.05 16.94; H111 13.06 0.25 16.60; O112 11.41 -1.37 16.70; C113 11.13 -1.94 18.00; C114 10.08 -3.03 17.85; C115 12.43 -2.53 18.54; C116 10.66 -0.69 18.80; C117 10.91 -0.75 20.30; C118 9.20 -0.33 18.52; O119 11.49 0.36 18.24; H120 9.76 -3.38 18.83; H121 10.50 -3.87 17.30; H122 9.22 -2.67 17.30; H123 12.81 -3.25 17.81; H124 13.18 -1.75 18.68; H125 12.28 -3.05 19.49; H126 10.38 -1.60 20.74; H127 11.98 -0.85 20.51; H128 10.55 0.16 20.77; H129 9.00 -0.31 17.45; H130 8.52 -1.03 19.00; H131 9.01 0.67 18.92", "the surface after the step": "Si71 10.31 0.70 14.47; O106 11.19 0.91 15.81; B110 11.40 0.13 16.90; O112 11.37 -1.24 16.88; C113 11.81 -1.69 18.19; C114 11.04 -2.94 18.55; C115 13.30 -1.98 18.09; C116 11.50 -0.43 19.08; C117 12.46 -0.22 20.24; C118 10.06 -0.40 19.57; O119 11.64 0.67 18.14; H120 11.29 -3.26 19.56; H121 11.31 -3.73 17.86; H122 9.96 -2.78 18.49; H123 13.45 -2.75 17.34; H124 13.86 -1.10 17.80; H125 13.69 -2.35 19.05; H126 12.44 -1.07 20.92; H127 13.48 -0.08 19.88; H128 12.16 0.67 20.80; H129 9.36 -0.56 18.75; H130 9.88 -1.16 20.33; H131 9.85 0.58 20.00"}}], "rates": {"about": "Rates are by transition-state theory, from each named method's energies on r²SCAN+rVV10's structures, with a value for each temperature. The spread is the range of the methods' logarithms. rev-vdW-DF2 and optB88-vdW are close kin, so their agreement shows little. Gases are ideal, with their translation, rigid rotation, symmetry number and spin. Calculated vibrations are r²SCAN+rVV10's harmonic ones, of the whole molecule and of the surface's light atoms that it engages. A small imaginary one counts as real, and any under 50 cm⁻¹ is raised to that. Every site is taken to cover 0.2 nm², to match the calculated one, to ignore its neighbours and to trap each molecule that strikes it while it's empty. Desorption follows from that by detailed balance. “At once” marks a constant over kT/h, about 10¹³ s⁻¹, where this theory fails and no spread is given. A reaction's rate is how fast an unreacted site is converted for good, if that were its only reaction. A product can fall back until its by-product leaves, or until a further step uses it up, which is assumed to take a second. Only the time that a site spends unreacted is counted, so a rate can exceed that step's. The rate includes the wait for a molecule, so it can't exceed the collisions, and methods that all reach that limit may still differ on the barrier. Tunnelling, other conformers and a weakly bound molecule's free gliding are left out, so the spread isn't the whole error. These are single steps on an ideal face, and not rates of growth.", "celsius": [150, 250, 350, 450], "gas_pressure_Pa": 10, "log10_collisions_with_a_site_per_second": [4.4, 4.3, 4.3, 4.2], "the_whole_molecule": {"vibrations": "calculated", "entropy_of_adsorption_J_per_mol_K_at_250_C_and_1_bar": -177, "desorption": {"log10_prefactor_per_second_at_250_C": 17.3, "arrhenius_activation_energy_eV_at_250_C": {"r²SCAN+rVV10": 0.66, "rev-vdW-DF2": 0.6, "optB88-vdW": 0.85, "HSE06-D3(BJ)": 0.71, "ωB97M-V": 0.72}, "log10_rate_constant_per_second": {"r²SCAN+rVV10": [9.5, 11.0, 12.0, 12.7], "rev-vdW-DF2": [10.2, 11.6, 12.5, 13.1], "optB88-vdW": [7.2, 9.1, 10.4, 11.4], "HSE06-D3(BJ)": [8.9, 10.5, 11.6, 12.3], "ωB97M-V": [8.8, 10.4, 11.5, 12.3], "spread": [3.0, 2.5, 2.1, 1.7]}}, "log10_share_of_sites_taken_if_it_did_not_react": {"r²SCAN+rVV10": [-5.1, -6.7, -7.7, -8.5], "rev-vdW-DF2": [-5.8, -7.3, -8.2, -8.9], "optB88-vdW": [-2.8, -4.8, -6.2, -7.1], "HSE06-D3(BJ)": [-4.5, -6.2, -7.3, -8.1], "ωB97M-V": [-4.4, -6.1, -7.2, -8.0], "spread": [3.0, 2.5, 2.0, 1.8]}}, "reactions": [{"equation": "O–H* + HBpin → O–B(pin)* + H₂", "vibrations": "calculated", "over_its_transition_state_from_the_bound_molecule": {"log10_prefactor_per_second_at_250_C": 12.5, "arrhenius_activation_energy_eV_at_250_C": {"r²SCAN+rVV10": 1.55, "rev-vdW-DF2": 1.55, "optB88-vdW": 1.67, "HSE06-D3(BJ)": 1.61, "ωB97M-V": 1.73}, "log10_rate_constant_per_second": {"r²SCAN+rVV10": [-6.0, -2.5, -0.1, 1.7], "rev-vdW-DF2": [-6.0, -2.4, 0.0, 1.7], "optB88-vdW": [-7.4, -3.6, -1.0, 0.8], "HSE06-D3(BJ)": [-6.7, -3.0, -0.6, 1.2], "ωB97M-V": [-8.2, -4.3, -1.6, 0.4], "spread": [2.2, 1.9, 1.6, 1.3]}}, "log10_reverse_rate_constant_per_second": {"r²SCAN+rVV10": [-16.9, -11.8, -8.4, -5.9], "rev-vdW-DF2": [-16.8, -11.7, -8.3, -5.9], "optB88-vdW": [-17.7, -12.5, -8.9, -6.4], "HSE06-D3(BJ)": [-16.9, -11.9, -8.4, -6.0], "ωB97M-V": [-18.5, -13.1, -9.5, -6.9], "spread": [1.7, 1.4, 1.2, 1.0]}, "desorption_of_its_by_product": {"log10_prefactor_per_second_at_250_C": 11.9, "arrhenius_activation_energy_eV_at_250_C": {"rev-vdW-DF2": 0.0, "optB88-vdW": 0.04, "HSE06-D3(BJ)": 0.01, "ωB97M-V": 0.0}, "log10_rate_constant_per_second": {"r²SCAN+rVV10": [12.0, 12.0, 12.0, 11.9], "rev-vdW-DF2": [11.8, 11.8, 11.8, 11.8], "optB88-vdW": [11.4, 11.5, 11.5, 11.5], "HSE06-D3(BJ)": [11.7, 11.7, 11.7, 11.7], "ωB97M-V": [11.8, 11.8, 11.8, 11.8], "spread": [0.6, 0.5, 0.5, 0.4]}}, "log10_chance_that_a_colliding_molecule_reacts_before_it_leaves": {"r²SCAN+rVV10": [-15.5, -13.5, -12.1, -11.0], "rev-vdW-DF2": [-16.2, -14.0, -12.5, -11.4], "optB88-vdW": [-14.6, -12.8, -11.5, -10.5], "HSE06-D3(BJ)": [-15.6, -13.6, -12.1, -11.1], "ωB97M-V": [-17.0, -14.7, -13.1, -11.9], "spread": [2.4, 1.9, 1.6, 1.4]}, "log10_rate_per_site_per_second": {"r²SCAN+rVV10": [-11.1, -9.2, -7.8, -6.8], "rev-vdW-DF2": [-11.8, -9.7, -8.3, -7.2], "optB88-vdW": [-10.3, -8.5, -7.2, -6.3], "HSE06-D3(BJ)": [-11.2, -9.2, -7.9, -6.9], "ωB97M-V": [-12.6, -10.4, -8.8, -7.7], "spread": [2.3, 1.9, 1.6, 1.4]}}]}, "run_times": ["placing of the adsorbate's starts, by geometry alone: 4 s on 4 vCPUs (AMD EPYC).", "relaxations with a learned potential, and not DFT, 2 runs (131 atoms): 1 to 45 s each on one shared H100.", "anneals by molecular dynamics, and relaxations with a learned potential, and not DFT, 2 runs (129 to 131 atoms): 30 to 44 s each on one shared H100.", "search for poses with the learned potential PET-MAD-S 1.6.0 and D3 (131 atoms): 1,854 s on 16 vCPUs (AMD EPYC).", "r²SCAN+rVV10 relaxation, with the learned potential PET-MAD choosing the steps, 11 runs (109 to 131 atoms): 42 to 206 s each on 16 vCPUs (AMD EPYC, Intel Xeon).", "r²SCAN+rVV10 single point, with a search for lower electronic states, 9 runs (109 to 131 atoms): 48 to 183 s each on 16 vCPUs (AMD EPYC, Intel Xeon).", "r²SCAN+rVV10 relaxation of a molecule in the DFT code, with the learned potential PET-MAD choosing the steps, 2 runs (2 to 22 atoms): 13 to 32 s each on 8 vCPUs (AMD EPYC).", "r²SCAN+rVV10 single point of a molecule in the DFT code, with a search for lower electronic states, 2 runs (2 to 22 atoms): 27 to 33 s each on 8 vCPUs (AMD EPYC).", "search for the step's paths with the learned potential PET-MAD and D3(BJ) (131 atoms): 1,714 s on 16 vCPUs (Intel Xeon).", "first guesses at the step's saddles with the learned potential PET-MAD and D3(BJ) (131 atoms): 364 s on 16 vCPUs (Intel Xeon).", "searches for saddles and their ends with a learned potential, and not DFT, 3 runs (131 atoms): 37 to 142 s each on one shared H100.", "turning groups about their bonds, with no energies: 2 s on 4 vCPUs (Intel Xeon).", "checks of the proposed structures with the learned potential PET-MAD and D3(BJ) (131 atoms): 141 s on 8 vCPUs (AMD EPYC).", "r²SCAN+rVV10 search for saddles and their ends in the DFT code, with the learned potential PET-MAD choosing the steps (131 atoms): 1,134 s on 32 vCPUs (Intel Xeon).", "rev-vdW-DF2 single point of a molecule in the DFT code, with a search for lower electronic states, 2 runs (2 to 22 atoms): 23 to 24 s each on 8 vCPUs (AMD EPYC).", "optB88-vdW single point of a molecule in the DFT code, with a search for lower electronic states, 2 runs (2 to 22 atoms): 17 to 23 s each on 8 vCPUs (AMD EPYC).", "HSE06-D3(BJ) single point of a molecule in the DFT code, with a search for lower electronic states (22 atoms): 18 s on one H200.", "ωB97M-V single point of a molecule in the DFT code, with a search for lower electronic states (22 atoms): 22 s on one H200.", "HSE06-D3(BJ) single point of a molecule in the DFT code, with a search for lower electronic states (2 atoms): 18 s on 8 vCPUs (AMD EPYC).", "ωB97M-V single point of a molecule in the DFT code, with a search for lower electronic states (2 atoms): 55 s on 8 vCPUs (AMD EPYC).", "rev-vdW-DF2 single point, with a search for lower electronic states, 2 runs (109 to 131 atoms): 34 to 145 s each on 16 vCPUs (AMD EPYC, Intel Xeon).", "optB88-vdW single point, with a search for lower electronic states, 2 runs (109 to 131 atoms): 43 to 47 s each on 16 vCPUs (AMD EPYC).", "HSE06-D3(BJ) single point, with a search for lower electronic states (109 atoms): 16 s on one H200.", "ωB97M-V single point, with a search for lower electronic states (109 atoms): 32 s on one H200.", "rev-vdW-DF2 single points on 4 structures in the DFT code, with a search for lower electronic states (131 atoms): 239 s on 16 vCPUs (AMD EPYC).", "optB88-vdW single points on 4 structures in the DFT code, with a search for lower electronic states (131 atoms): 603 s on 16 vCPUs (Intel Xeon).", "HSE06-D3(BJ) single points on 4 structures in the DFT code, with a search for lower electronic states (131 atoms): 2,040 s on 16 vCPUs (Intel Xeon).", "ωB97M-V single points on 4 structures in the DFT code, with a search for lower electronic states (131 atoms): 4,546 s on 16 vCPUs (AMD EPYC).", "r²SCAN+rVV10 force constants by finite differences in the DFT code, 10 runs (109 to 131 atoms): 55 to 1,838 s each on 16 vCPUs (AMD EPYC, Intel Xeon).", "r²SCAN+rVV10 force constants by finite differences in the DFT code, 2 runs (2 to 22 atoms): 91 to 906 s each on 8 vCPUs (AMD EPYC, Intel Xeon).", "HSE06-D3(BJ) single point, with a search for lower electronic states (131 atoms): 603 s on 16 vCPUs (Intel Xeon).", "ωB97M-V single point, with a search for lower electronic states (131 atoms): 1,448 s on 16 vCPUs (Intel Xeon)."]}